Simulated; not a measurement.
{"formula": "Ca6Sn2Ge", "space_group": "P-62m", "property": "surface energy and work function", "of": {"face": "(1 1 -2 1)", "terminations": ["half a plane of Sn, with CaGe at 1.54 Å beneath it as cut", "half a plane of Sn, with 2 Ca at 0.27 Å beneath it as cut"]}, "method": {"name": "r²SCAN on a slab", "program": "dft", "known_error": "In our r²SCAN tests, work functions were 0.2 eV too low on average and up to 0.7 (37 faces of 16 crystals), and five elements' mean surface energies within 21% of measurement; compounds' are untested."}, "notes": ["The surface stress is rough: in our test on one face of a metal, it went from 0.8 to 1.9 N/m with the mesh and the thickness.", "The cut leaves half of one plane on each side, and a face that ends in a whole plane can have very different values.", "The slab's two sides differ, so its energy and stress are their means, and any pair of numbers is in the order of the terminations.", "The slab is bare and stoichiometric. A learned potential (PET-OMat) chose its cut and starting positions, from which r²SCAN relaxed it, with its middle held. A reconstruction may have been missed, and no other thickness was tried.", "The values leave out spin–orbit coupling."], "caution": "Some of these results are doubtful; see the notes after them.", "structure": {"cell": {"a": 8.243, "c": 4.709}, "sites": [["Ca", "3f", 0.2473, 0, 0], ["Ca", "3g", 0.5864, 0, 0.5], ["Sn", "2c", "1/3", "2/3", 0], ["Ge", "1b", 0, 0, 0.5]], "relaxed_in": "r²SCAN", "starting_structure": "a calculated one from the Alexandria database", "slab": {"atoms": 36, "thickness_A": 12.4, "surface_cell": {"a": 9.49, "b": 9.49, "gamma": 97.5}}}, "values": {"mean_surface_energy_J_per_m2": 0.8, "work_function_eV": [3.41, 3.32], "mean_tensile_surface_stress_averaged_over_directions_N_per_m": 0.5, "outer_atoms_move_out_from_slab_middle_A": [{"Sn": -0.94}, {"Sn": -0.2}]}, "ground_state": {"method": "r²SCAN", "program": "dft", "energy_above_hull_meV_per_atom": 34, "magnetic_order": "none"}, "notes_on_the_results": {"notes": ["Relaxing forms new Sn–Sn bonds of 3.04 Å.", "It moves Sn atoms by up to 1.9 Å, so the values are of a face that has rearranged, and may no longer end as it was cut.", "The slab has a gap of 0.12 eV, at whose middle the Fermi level is taken.", "The cut breaks 12.3 Ca–Ca (3.53 to 3.79 Å), 12.3 Ca–Sn (3.16 to 3.42 Å) and 4.5 Ca–Ge (3.11 to 3.41 Å) bonds per nm², for the two new faces together.", "Another cut of this face gives 0.72 J/m², as the mean of its two sides.", "The remaining notes are on the crystal's structure and ground state.", "In r²SCAN, a gap as narrow as this crystal's is often half the real one, or less."]}, "run_times": {"this_property": ["The learned potential PET-OMat, first guess at the structure, which DFT may not use (9 atoms): 11 s on 4 vCPUs (AMD EPYC).", "The learned potential PET-OMat, screening and relaxations of candidate slabs, 3 runs (at most 112 atoms): from 34 s (1 face) to 5.4 min (11 faces) on 16 vCPUs (AMD EPYC), summing to 6.7 min.", "r²SCAN relaxation in a fixed cell, 5 runs (cell with vacuum): from 34 s (27 atoms, 25 k-points, 5 steps) to 1.7 min (36 atoms, 24 k-points, 4 steps) on 16 vCPUs (Intel Xeon), summing to 5.9 min.", "r²SCAN single point, 6 runs: from 32 s (27 atoms, 49 k-points, cell with vacuum) to 3.0 min (36 atoms, 36 k-points, cell with vacuum) on 16 vCPUs (Intel Xeon), summing to 9.8 min.", "r²SCAN single point, 3 runs (9 atoms): from 69 s (686 k-points) to 3.9 min (840 k-points) on 4 vCPUs (Intel Xeon), summing to 8.5 min.", "r²SCAN single point with band energies (36 atoms, 36 k-points, bands at 14 k-points, cell with vacuum): 3.4 min on 16 vCPUs (Intel Xeon).", "Together these used 7.5 vCPU-hours.", "These runs were for 5 cuts of its faces together."]}}